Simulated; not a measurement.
{"formula": "HfCoSi", "space_group": "Pnma", "property": "magnetic moments under pressure", "method": {"name": "r²SCAN, from cells of slightly less and more volume with the shape and atoms relaxed, at 0 K", "program": "dft", "known_error": "In our tests of r²SCAN on three strongly magnetic metals, the net moment's fall with pressure was within 12% of the measured one in two of them, but three times too small in YFe₂, and in 29 crystals whose d ln m/d ln V was 1 or more, another meta-GGA found no magnetic order in half, and typically differed by a factor of two in the rest."}, "notes": ["The values leave out spin–orbit coupling.", "The remaining notes are on the crystal's structure and ground state.", "r²SCAN can give a metal moments that are too large, or that the real one lacks, and can choose the wrong order."], "structure": {"cell": {"a": 6.351, "b": 3.86, "c": 7.017}, "sites": [["Hf", "4c", 0.0041, 0.25, 0.1941], ["Co", "4c", 0.1508, 0.25, 0.5649], ["Si", "4c", 0.2834, 0.25, 0.8924]], "relaxed_in": "r²SCAN", "starting_structure": "a calculated one from the Materials Project"}, "values": {"log_moment_slope_with_log_volume": 3.17, "hydrostatic_bulk_modulus_GPa": 180}, "ground_state": {"method": "r²SCAN", "program": "dft", "energy_above_hull_meV_per_atom": 0, "magnetic_order": "ferromagnetic"}, "notes_on_the_results": {"notes": ["With 2% less and more volume (steps of 0.02 in ln V), and the shape and atoms relaxed, in the same magnetic order, the pressure changes by +3.76 and −3.43 GPa, which is a bulk modulus of 180 GPa. Each 1% of volume changes a by 0.35%, b by 0.41% and c by 0.24%.", "The integral of the spin density's size, which is 0.37 μB per atom, changes by −6.24% when squeezed and by +6.43% when stretched, so d ln m/d ln V is 3.17. The net moment changes by −0.033 and +0.033 μB per formula unit."]}, "run_times": {"this_property": ["r²SCAN relaxation in a fixed cell, 8 runs (12 atoms, 540 k-points, spin-polarised): from 31 s (2 steps) to 62 s (4 steps) on 16 vCPUs (AMD EPYC), summing to 5.9 min."]}}